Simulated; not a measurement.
{"formula": "Ca5Al", "space_group": "C2/m", "property": "Bader charges", "method": {"name": "r²SCAN, with Bader's analysis of the density", "program": "our DFT code", "known_error": "In our tests on over 100 crystals, our DFT code's and VASP's mean charges of an element differed by 0.01 e in the median, and by about 0.3 e at most, in perchlorates, where our DFT code's match a calculation with all the electrons."}, "notes": ["A Bader charge is not an oxidation state: in a salt it's usually smaller, and in an alloy it also counts how the atoms share the space.", "Our own script averages the atoms' charges, and gives any maximum of the density on a bond between two like atoms of a non-metal or metalloid to those atoms."], "caution": "Some of these results are doubtful; see the notes after them.", "values": {"mean_charges_e": null}, "structure": {"cell": {"a": 13.319, "b": 3.896, "c": 9.278, "beta": 112.49}, "sites": [["Ca", "2a", 0, 0, 0], ["Ca", "4i", 0.333, 0, 0.2143], ["Ca", "4i", 0.3661, 0, 0.6318], ["Al", "2c", 0, 0, 0.5]], "relaxed_in": "r²SCAN", "starting_structure": "a calculated one from the Alexandria database"}, "ground_state": {"method": "r²SCAN", "program": "our DFT code", "energy_above_hull_meV_per_atom": 64, "magnetic_order": "ferromagnetic", "kind_of_order_is_decided_in_this_method": false}, "notes_on_the_results": {"notes": ["A run for this analysis departs from the ground state's: a moment differs by 1.80 μB. So one of the two isn't converged, or they are in different states. For that reason its figures, which follow, don't count as the crystal's values.", "Bader charges, in e, as each element's mean: Al −2.81.", "The density has maxima away from the nuclei, whose 1.39 electrons per formula unit belong to no atom.", "Some are so faint that a small change of the density could remove them. Ca has +0.84 e with them and about +0.56 without, so its charge is not settled.", "The atoms' regions have mean volumes, in Å³, of: Ca 26.6 and Al 63.1. They leave out 12% of the cell, where the density is under 0.001 electrons per bohr³ or belongs to no atom.", "The remaining notes are on the crystal's structure and ground state.", "Another structure of this formula, one from OQMD in space group Pnma, lies 21 meV per atom below the crystal.", "The magnetic order is undecided, since a rougher run with opposed spins, which are slight within the atomic spheres, ended near or below parallel spins and wasn't followed up. DFT often gives a metal weak moments that the real one lacks, so this one's may not be real."]}, "run_times": {"this_property": ["Our DFT code, r²SCAN single point with Bader charges (6 atoms, 441 k-points, spin-polarised): 3.7 min on 16 vCPUs (Intel Xeon)."]}}